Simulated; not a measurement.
{"material": "amorphous Hf₂Si₂O₅N₂", "defect": "O in place of N", "method": "These results are calculated by density functional theory, in the hybrid HSE06 unless a key names another functional. The film is modelled by 6 periodic cells, with no surface, which were chosen from 12 for a low energy, a wide gap and few dangling bonds. First the learned potential PET-MAD-S 1.6 quenched them from the melt at about 70 K/ps, with springs to keep hot anions from pairing. r²SCAN then aged each by keeping whichever of over 100 local disturbances lowered it, and r²SCAN+rVV10 relaxed it to zero stress. Plain r²SCAN then relaxed its atoms once more. Each site is a random N atom of a cell. The film only relaxes about the defect, and isn't melted or annealed with it, so an impurity that was there during growth may be bonded otherwise. Our plane-wave PAW DFT code relaxed each charge at fixed volume and spin, first in r²SCAN (500 eV) from distorted starts and from the neighbouring charges' structures, and then in HSE06 (450 eV) from the best of those, at Γ. Spin–orbit coupling and zero-point motion are left out. Charged cells have Kumagai and Oba's correction, and vertical levels that of Gake et al., both in our own code, with the film's dielectric constants from perturbation theory in r²SCAN, at Γ in one to three of its cells.", "known_error": "In our tests, mostly on vacancies, H and main-group guests in oxides and nitrides, a site's thermodynamic level in HSE06 moved by 0.05 eV in VASP at the same structures (root mean square), by 0.2 in a cell four times as large, and by 0.2 with 60% more starts, which moved a mean of six sites by 0.1. Most hardly moved, and a few by 1 eV or more. Those starts moved HSE06's vertical levels by 0.4 eV, and formation energies in both HSE06 and r²SCAN by 0.2, apart from two sites in Si₃N₄. Where we compared them, HSE06's gaps of such cells lay from about 1.5 eV under measured ones (SiO₂ and AlN) to about 1 over (Nb₂O₅), so whether a level near an edge is in a real film's gap isn't settled.", "check_against_measurements": "We found no measured level of an identified defect in an amorphous nitride. In HSE06, eleven vertical levels in amorphous oxides were 0.9 eV from measured absorption, photoemission and detrapping energies (root mean square), which misses our bar of 0.6, though an absorption also has the attraction that these leave out. The error in a change was 1.2 eV, against 2.1 for predicting none. HSE06's thermodynamic levels in two silicate glasses failed against redox potentials in melts: under 80% of pairs were in order, and changes were worse than predicting none. A melt compensates each charge and these cells don't, and the errors follow the defect's charge, by about 1 eV for each unit.", "definitions": "A level is the Fermi level at which two relaxed charges are equal in energy, whatever barrier lies between them. A vertical level keeps the atoms of its first charge, and has no attraction between electron and hole. Each method's edges are its own highest filled and lowest empty levels of the same cell with nothing added. They can be tail states, and they and the film's own traps can lie on the miscoordinated atoms that a fast quench leaves. U is the level at which a charge gains an electron less that at which it loses one. It is given only at sites where every carrier is on or beside the defect, so its mean needn't be the difference of the mean levels. A carrier counts as spread if under about half of it lies in a sphere of 15 atoms' volume. So small a cell can't hold a shallow, hydrogen-like state. A state with no unpaired electron is spin-restricted. Each method has its own state of each charge, which is the lowest that it found, except that one with a spread carrier has to be 0.7 eV lower to count, and one with a carrier trapped elsewhere 0.5 eV. Charges that weren't tried can be lower, as the film itself can trap further carriers. A bond is any contact within 0.45 Å of the covalent radii's sum that no third atom bridges at over 80°. Formation energies have the Fermi level at the method's own valence edge, and exchange atoms with O₂ molecules and N₂ molecules. They leave out what the glass itself gained, where undoing the defect shows a gain. An atom's spin or share is that in its Voronoi cell.", "charges_tried": ["+1", "0", "−1"], "site": "4 of 6", "place_angstrom": [2.5, 8.68, 9.62], "bonds_of_the_N_that_was_there_in_r2scan": "Si at 1.70, Si at 1.79, Hf at 2.26, Hf at 2.36 Å", "the_host_cells_atoms_by_number_of_bonds_in_r2scan": {"Hf": {"5": 7, "6": 10, "7": 2, "9": 1}, "N": {"3": 12, "4": 8}, "O": {"2": 21, "3": 29}, "Si": {"4": 19, "5": 1}}, "structure_before_relaxing_made_from_the_r2scan_host": {"lattice_angstrom": [[10.876, -0.064, -0.208], [-0.064, 11.077, -0.252], [-0.207, -0.256, 11.695]], "positions_angstrom": {"Hf1": [4.78, 10.76, 4.33], "Hf2": [4.6, 4.97, 7.13], "Hf3": [8.33, 6.34, 6.22], "Hf4": [5.16, 3.08, 9.85], "Hf5": [0.09, 10.51, 6.63], "Hf6": [8.18, 7.62, 2.85], "Hf7": [7.34, 10.61, 2.22], "Hf8": [6.65, -0.38, 10.93], "Hf9": [1.3, 1.28, 0.93], "Hf10": [2.22, 3.99, 10.44], "Hf11": [4.92, 8.63, 1.07], "Hf12": [3.78, 6.69, 9.64], "Hf13": [10.32, 2.46, 8.62], "Hf14": [0.69, 7.73, 10.58], "Hf15": [10.52, 0.1, 3.29], "Hf16": [7.01, 2.77, 0.82], "Hf17": [1.5, 6.82, 6.31], "Hf18": [8.03, 11.08, 7.68], "Hf19": [4.77, 5.28, 1.6], "Hf20": [4.99, 7.99, 6.64], "N21": [1.23, 8.74, 6.93], "N22": [5.94, 4.15, 11.49], "N23": [5.22, 6.91, -0.14], "N24": [10.38, 5.94, 6.03], "N25": [1.42, 2.44, 9.31], "N26": [2.34, 0.2, 10.92], "N27": [2.92, 3.88, 3.04], "N28": [2.6, 6.42, 4.58], "N29": [9.64, 3.83, 10.02], "N30": [3.97, 4.68, 9.17], "N31": [8.99, 10.16, 6.06], "N32": [3.35, 6.75, 7.4], "N33": [7.63, 6.15, 10.36], "N34": [4.21, 8.77, 4.86], "N35": [0.73, 7.76, 0.91], "N36": [2.93, 9.2, 0.6], "N37": [7.1, 5.98, 1.68], "N38": [9.95, 5.52, 0.33], "N39": [0.99, 3.45, 0.55], "O40": [4.41, 1.54, 3.95], "O41": [8.0, 5.79, 4.16], "O42": [3.06, 1.56, 1.74], "O43": [8.05, 7.36, 7.91], "O44": [10.43, 0.84, 11.08], "O45": [8.97, 2.98, 0.71], "O46": [1.92, 6.05, 10.22], "O47": [5.91, 6.26, 6.28], "O48": [10.16, 6.56, 9.58], "O49": [6.83, 10.48, 4.31], "O50": [2.95, 5.06, 0.72], "O51": [0.26, 1.72, 2.59], "O52": [1.83, -0.13, 8.32], "O53": [3.73, 4.13, 5.65], "O54": [3.91, 1.2, 8.81], "O55": [4.19, 7.27, 2.45], "O56": [6.6, 0.81, 1.16], "O57": [8.64, 1.17, 3.49], "O58": [5.48, 5.11, 3.51], "O59": [5.2, 10.19, 2.43], "O60": [0.64, 0.15, 5.17], "O61": [4.99, 0.52, 6.43], "O62": [2.11, 8.69, 3.16], "O63": [3.95, 9.69, 7.68], "O64": [9.67, 3.47, 4.57], "O65": [7.55, 3.47, 2.97], "O66": [4.72, 9.78, 11.01], "O67": [9.97, 7.06, 2.67], "O68": [0.77, 10.41, 1.72], "O69": [10.16, 0.51, 8.09], "O70": [6.14, -0.03, 8.81], "O71": [5.58, 7.3, 8.75], "O72": [7.81, 8.03, 4.84], "O73": [7.32, 2.53, 5.41], "O74": [7.0, 8.71, 1.55], "O75": [5.14, 3.16, 1.84], "O76": [10.6, 3.35, 6.96], "O77": [6.58, 9.43, 6.66], "O78": [10.43, 9.32, 10.37], "O79": [1.26, 4.31, 5.27], "O80": [3.6, 2.69, 10.92], "O81": [8.03, 4.54, 6.93], "O82": [9.02, 9.62, 2.91], "O83": [6.49, 1.7, 10.66], "O84": [7.12, 8.82, 10.09], "O85": [5.87, 3.34, 7.69], "O86": [8.47, -0.17, 9.84], "O87": [0.91, 5.44, 2.44], "O88": [8.6, 10.68, 0.28], "O89": [8.11, 2.01, 7.83], "Si90": [10.18, 3.81, 0.02], "Si91": [-0.07, 6.49, 1.67], "Si92": [9.51, 10.56, 10.77], "Si93": [2.67, 4.69, 4.55], "Si94": [1.86, 4.35, 1.74], "Si95": [8.36, 2.63, 4.15], "Si96": [4.78, 0.11, 7.95], "Si97": [7.03, 5.05, 3.13], "Si98": [7.62, 9.53, 5.4], "Si99": [3.04, 9.82, 10.88], "Si100": [2.33, 9.36, 8.07], "Si101": [9.25, 5.5, 10.38], "Si102": [1.62, 9.0, 1.64], "Si103": [3.32, 7.76, 3.81], "Si104": [7.16, 7.45, 9.27], "Si105": [10.62, 4.28, 5.64], "Si106": [7.31, 3.11, 6.94], "Si107": [6.72, 6.01, -0.08], "Si108": [2.34, 1.04, 9.47], "Si109": [3.94, 2.45, 2.72], "O110": [2.5, 8.68, 9.62]}}, "gap_in_hse06_ev": 4.31, "gap_in_r2scan_ev": 3.32, "levels": [{"charges": "+1/0", "above_valence_edge_in_hse06_ev": 3.72, "below_conduction_edge_in_hse06_ev": 0.59, "above_valence_edge_in_r2scan_ev": 2.98, "notes_on_hse06": ["Here a carrier lies mainly on the film's atoms beyond the defect's first neighbours at charge 0, in a trap that the film has anyway or that the defect made."]}, {"charges": "0/−1", "above_valence_edge_in_hse06_ev": 3.56, "below_conduction_edge_in_hse06_ev": 0.75, "above_valence_edge_in_r2scan_ev": 2.96, "notes_on_hse06": ["Here a carrier lies mainly on the film's atoms beyond the defect's first neighbours at charge 0, in a trap that the film has anyway or that the defect made."]}, {"charges": "+1/−1", "above_valence_edge_in_hse06_ev": 3.64, "below_conduction_edge_in_hse06_ev": 0.67, "above_valence_edge_in_r2scan_ev": 2.97}], "vertical_levels": [{"from_charge": "−1", "to_charge": "0", "above_valence_edge_in_hse06_ev": 1.06, "below_conduction_edge_in_hse06_ev": 3.25}], "states_in_hse06": [{"charge": "+1", "unpaired_electrons": 0, "lowest_of_the_charges_tried_at_fermi_levels": "below 3.64 eV", "formation_energy_in_hse06_ev": -4.55, "formation_energy_in_r2scan_ev": -3.9, "correction_included_in_hse06_ev": 0.1, "bonds_of_the_added_O": "Si at 1.63, Hf at 2.11, Hf at 2.28 Å", "other_minima": [{"uncorrected_energy_over_this_in_hse06_ev": 0.24, "unpaired_electrons": 0}], "unpaired_electrons_tried_in_either_method": [0], "starts": {"HSE06": 2, "r²SCAN": 9}, "largest_force_ev_per_angstrom": 0.031, "relaxed_positions_of_atoms_that_moved_over_0.15_angstrom": {"Hf9": [1.14, 1.36, 0.95], "N26": [2.23, 0.23, 11.04], "N27": [2.81, 3.66, 2.98], "N28": [2.69, 6.32, 4.49], "N35": [0.92, 7.78, 0.88], "N36": [3.06, 9.47, 0.84], "N38": [10.05, 5.62, 0.24], "O42": [3.27, 1.18, 1.59], "O44": [10.33, 0.75, 11.21], "O52": [1.77, -0.27, 8.46], "O53": [3.74, 4.0, 5.57], "O54": [3.85, 1.09, 8.9], "O56": [6.8, 0.91, 1.24], "O61": [4.84, 0.43, 6.49], "O63": [3.93, 9.59, 7.8], "O66": [4.77, 10.24, 11.36], "O84": [6.9, 8.83, 10.11], "Si99": [3.27, 10.71, 11.86], "Si109": [3.95, 2.32, 2.65], "O110": [2.34, 8.41, 9.45]}}, {"charge": "0", "unpaired_electrons": 1, "carriers": "some trapped elsewhere in the film", "formation_energy_in_hse06_ev": -0.83, "formation_energy_in_r2scan_ev": -0.92, "bonds_of_the_added_O": "Si at 1.63, Hf at 2.12, Hf at 2.25 Å", "atoms_with_most_spin": [{"atom": "Hf17", "spin": 0.61, "from_the_added_atom_angstrom": 3.9, "bonds": "N at 2.11, N at 2.16, N at 2.17, N at 2.27, O at 2.74 Å"}], "other_minima": [{"uncorrected_energy_over_this_in_hse06_ev": 0.08, "unpaired_electrons": 1}, {"uncorrected_energy_over_this_in_hse06_ev": 0.48, "unpaired_electrons": 1}], "unpaired_electrons_tried_in_either_method": [1], "starts": {"HSE06": 4, "r²SCAN": 19}, "largest_force_ev_per_angstrom": 0.041, "relaxed_positions_of_atoms_that_moved_over_0.15_angstrom": {"Hf2": [4.48, 4.93, 7.04], "Hf9": [1.15, 1.37, 1.0], "N21": [1.18, 8.67, 7.08], "N26": [2.24, 0.26, 11.06], "N27": [2.84, 3.66, 2.95], "N28": [2.75, 6.26, 4.55], "N35": [0.91, 7.8, 0.85], "N36": [3.06, 9.48, 0.87], "N38": [10.05, 5.61, 0.25], "O42": [3.29, 1.18, 1.6], "O44": [10.35, 0.73, 11.29], "O51": [0.35, 1.72, 2.75], "O52": [1.8, -0.23, 8.48], "O53": [3.67, 3.92, 5.6], "O56": [6.81, 0.92, 1.24], "O61": [4.85, 0.45, 6.49], "O62": [2.07, 8.56, 3.22], "O66": [4.77, 10.23, 11.37], "O79": [1.19, 4.29, 5.1], "O84": [6.98, 8.86, 10.09], "O88": [8.57, 10.53, 0.29], "Si93": [2.67, 4.54, 4.49], "Si99": [3.27, 10.71, 11.87], "Si109": [3.97, 2.33, 2.64], "O110": [2.43, 8.47, 9.55]}}, {"charge": "−1", "unpaired_electrons": 0, "carriers": "on or beside the defect", "lowest_of_the_charges_tried_at_fermi_levels": "above 3.64 eV", "formation_energy_in_hse06_ev": 2.73, "formation_energy_in_r2scan_ev": 2.03, "correction_included_in_hse06_ev": 0.15, "bonds_of_the_added_O": "Si at 1.68, Hf at 2.08, Hf at 2.25 Å", "shortest_new_or_shortened_unbridged_contacts_between_the_films_cations": ["Hf14–Si100 at 2.94 Å"], "other_minima": [{"uncorrected_energy_over_this_in_hse06_ev": 0.16, "unpaired_electrons": 2, "carriers": "some trapped elsewhere in the film"}], "unpaired_electrons_tried_in_either_method": [0, 2], "starts": {"HSE06": 2, "r²SCAN": 27}, "largest_force_ev_per_angstrom": 0.013, "relaxed_positions_of_atoms_that_moved_over_0.15_angstrom": {"Hf14": [0.77, 7.79, 10.31], "N21": [1.19, 8.85, 6.54], "N26": [2.32, 0.04, 10.9], "N35": [0.99, 7.85, 0.72], "N36": [3.14, 9.59, 1.05], "N38": [10.07, 5.62, 0.24], "O46": [1.9, 5.99, 10.07], "O60": [0.56, 0.35, 5.11], "O61": [4.83, 0.36, 6.51], "O62": [1.98, 8.6, 3.21], "O63": [3.78, 9.57, 7.87], "O66": [4.85, 9.86, 11.21], "O67": [10.09, 7.23, 2.46], "O79": [1.19, 4.22, 5.13], "O87": [1.02, 5.57, 2.33], "Si91": [0.11, 6.64, 1.5], "Si96": [4.66, -0.04, 8.04], "Si99": [3.18, 9.85, 11.17], "Si100": [1.99, 9.21, 8.05], "O110": [2.93, 8.39, 10.38]}}]}